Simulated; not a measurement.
{"formula": "SnTe3", "space_group": "Cmcm", "property": "Mössbauer parameters", "of": {"nucleus": "119Sn"}, "method": {"name": "r²SCAN+rVV10", "program": "dft", "known_error": "In our tests its isomer shifts missed 27 measured ones by 0.12 mm/s on average, and its splittings were typically a quarter off, and too large for tin(II)."}, "notes": ["The parameters are for atoms at rest. Velocities are for the γ ray of 23.87 keV. The splitting has the sign of eQVzz, for the excited level's tabulated quadrupole moment Q of −132 mb (Stone, IAEA, INDC(NDS)-0833, 2021).", "The isomer shift is against CaSnO₃ or SnO₂, from the density at the nucleus by a straight line that is fitted to the measured shifts of 27 sites. How well it ranks similar crystals hasn't been tested.", "Spin–orbit coupling is left out, which can move the gradients at and beside Sn and Te. In our tests it moved some heavy elements' by next to nothing, and Bi's in Bi₂Se₃ by over half."], "caution": "The crystal's structure or ground state is in some doubt; see the notes after the results.", "values": {"sites": {"Sn": {"isomer_shift_mm_per_s": 3.12, "quadrupole_splitting_mm_per_s": 0.21, "Vzz_1e21_V_per_m2": -2.57, "asymmetry": 0.01, "Vzz_axis": "along b (towards a neighbouring Te)"}}}, "structure": {"cell": {"a": 4.355, "b": 27.063, "c": 4.337}, "sites": [["Sn", "4c", 0, 0.1876, 0.25], ["Te", "4c", 0, 0.0713, 0.25], ["Te", "4c", 0, 0.3012, 0.25], ["Te", "4c", 0, 0.4355, 0.25]], "relaxed_in": "r²SCAN+rVV10", "starting_structure": "a calculated one from the Alexandria database"}, "ground_state": {"method": "r²SCAN+rVV10", "program": "dft", "energy_above_hull_meV_per_atom": 66, "magnetic_order": "none"}, "notes_on_the_results": {"notes": ["At Sn, a coarser mesh of k-points changes the quadrupole splitting by 0.02 mm/s.", "By Löwdin's projections, Sn's valence shell holds 1.78 s and 2.07 p electrons, of which the p orbital along the axis of Vzz holds 0.71 electrons, and the two across it 0.68 each on average. These counts move charge from anions to cations, so they compare only between sites with like neighbours, and to about 0.03 electron. In our tests an imbalance of under 0.2 electron followed the gradient poorly. In a few test crystals an s electron was worth about +3.6 mm/s of shift, and a p electron −0.4.", "The remaining notes are on the crystal's structure and ground state.", "Another structure of this formula, one from Alexandria in space group P4/mmm, lies 5 meV per atom below the crystal."]}, "run_times": {"this_property": ["r²SCAN+rVV10 single point with electric field gradients, 2 runs (8 atoms): 16 s (720 k-points) and 20 s (1,568 k-points) on 16 vCPUs (AMD EPYC).", "r²SCAN+rVV10 single point (8 atoms, 336 k-points): 41 s on 4 vCPUs (AMD EPYC).", "Together these used 12 vCPU-minutes."]}}